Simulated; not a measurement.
{"formula": "SrPd2Si2", "space_group": "P4/nmm", "property": "Bader charges", "method": {"name": "r²SCAN, with Bader's analysis of the density", "program": "our DFT code", "known_error": "In our tests on over 100 crystals, our DFT code's and VASP's mean charges of an element differed by 0.01 e in the median, and by about 0.3 e at most, in perchlorates, where our DFT code's match a calculation with all the electrons."}, "notes": ["Sites are numbered by element in the order of the structure's list, and are given only where an element's atoms differ by 0.05 e or more.", "A Bader charge is not an oxidation state: in a salt it's usually smaller, and in an alloy it also counts how the atoms share the space.", "Our own script averages the atoms' charges, and gives any maximum of the density on a bond between two like atoms of a non-metal or metalloid to those atoms.", "Electrons between the atoms, as in an electride, count as an atom's unless the density has a maximum there."], "caution": "The crystal's structure or ground state is in some doubt; see the notes after the results.", "structure": {"origin_choice": 2, "cell": {"a": 4.28, "c": 10.114}, "sites": [["Sr", "2c", 0.25, 0.25, 0.2542], ["Pd", "2a", 0.75, 0.25, 0], ["Pd", "2c", 0.25, 0.25, 0.6231], ["Si", "2b", 0.75, 0.25, 0.5], ["Si", "2c", 0.25, 0.25, 0.8774]], "relaxed_in": "r²SCAN", "starting_structure": "a calculated one from the Open Quantum Materials Database"}, "values": {"mean_charges_e": {"Sr": 1.39, "Pd": -0.94, "Si": 0.24}, "charges_of_unlike_sites_e": {"Pd1": -0.78, "Pd2": -1.09, "Si1": 0.29, "Si2": 0.2}, "mean_basin_volumes_Å3": {"Sr": 17.3, "Pd": 21.2, "Si": 16.5}}, "ground_state": {"method": "r²SCAN", "program": "our DFT code", "energy_above_hull_meV_per_atom": 30, "magnetic_order": "none"}, "notes_on_the_results": {"notes": ["The remaining notes are on the crystal's structure and ground state.", "The crystal lies 30 meV per atom above another structure of this formula, one from the Materials Project in space group I4/mmm."]}, "run_times": {"this_property": ["Our DFT code, r²SCAN single point with Bader charges (10 atoms, 486 k-points): 26 s on 4 vCPUs (AMD EPYC)."]}}